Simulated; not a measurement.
{"formula": "Zr2NiP2", "space_group": "P6_3/mmc", "property": "surface energy and work function", "of": {"face": "(1 0 -1 0)", "termination": "P (out of Zr2P), with 2 Zr (out of Zr2P) at 1.08 Å and Ni2P2 at 2.17 Å beneath it as cut"}, "method": {"name": "r²SCAN on a slab", "program": "dft", "known_error": "In our r²SCAN tests, work functions were 0.2 eV too low on average and up to 0.7 (37 faces of 16 crystals), and five elements' mean surface energies within 21% of measurement; compounds' are untested."}, "notes": ["The slab has no spin, so any moment that Ni would take up at the face is left out.", "The surface stress is rough: in our test on one face of a metal, it went from 0.8 to 1.9 N/m with the mesh and the thickness.", "The cut isn't flat, but goes round some atoms.", "The cut breaks 24.3 Zr–Zr (3.62 to 3.75 Å), 16.2 Zr–P (2.61 to 2.84 Å), 8.1 Ni–P (2.17 Å) and 8.1 Zr–Ni (2.84 Å) bonds per nm², for the two new faces together.", "The slab is bare and stoichiometric. A learned potential (PET-OMat) chose its cut and starting positions, from which r²SCAN relaxed it. A reconstruction may have been missed, and no other thickness was tried."], "values": {"surface_energy_J_per_m2": 1.93, "work_function_eV": 4.13, "tensile_surface_stress_averaged_over_directions_N_per_m": 2.6, "outer_atoms_move_out_from_slab_middle_A": {"P": -0.11}}, "structure": {"cell": {"a": 3.753, "c": 13.162}, "sites": [["Zr", "4f", "1/3", "2/3", 0.6102], ["Ni", "2b", 0, 0, 0.25], ["P", "2a", 0, 0, 0], ["P", "2c", "1/3", "2/3", 0.25]], "relaxed_in": "r²SCAN", "starting_structure": "a calculated one from the Materials Project", "slab": {"atoms": 40, "thickness_A": 13.0, "surface_cell": {"a": 3.75, "b": 13.16, "gamma": 90.0}}}, "ground_state": {"method": "r²SCAN", "program": "dft", "energy_above_hull_meV_per_atom": 0, "magnetic_order": "none"}, "run_times": {"this_property": ["The learned potential PET-OMat, first guess at the structure, which DFT may not use (10 atoms): 9 s on 4 vCPUs (AMD EPYC).", "The learned potential PET-OMat, screening and relaxations of candidate slabs, 3 runs (at most 112 atoms): from 32 s (1 face) to 5.4 min (14 faces) on 16 vCPUs (AMD EPYC), summing to 7.6 min.", "r²SCAN relaxation in a fixed cell, 3 runs (cell with vacuum): from 11 s (10 atoms, 100 k-points, 5 steps) to 74 s (50 atoms, 20 k-points, 7 steps) on 16 vCPUs (AMD EPYC), summing to 2.3 min.", "r²SCAN single point, 3 runs: from 47 s (10 atoms, 1,305 k-points) to 59 s (50 atoms, 45 k-points, cell with vacuum) on 16 vCPUs (AMD EPYC), summing to 2.6 min.", "r²SCAN single point, 3 runs (10 atoms): from 23 s (1,125 k-points) to 97 s (1,500 k-points) on 4 vCPUs (AMD EPYC), summing to 2.5 min.", "Together these used 3.5 vCPU-hours.", "These runs were for 3 cuts of its faces together."]}}